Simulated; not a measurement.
{"formula": "Sr3CaRh", "space_group": "Ima2", "property": "plasma frequency and Fermi velocity", "method": {"name": "r²SCAN", "program": "The DFT code and BoltzTraP2 26.3.1", "known_error": "In our tests on 28 metals, its plasma frequencies missed the measured ones by 13% in the median and were mostly too high, most of all in the magnets Fe and FeSn, at 1.7 and 2.6 times the measured."}, "notes": ["BoltzTraP2 interpolated the bands from 1062 irreducible k-points. The sums over the Fermi surface are at 300 K, without spin–orbit coupling. The plasma frequency is Drude's, unscreened. All electrons are taken to have one mean free path λ, which isn't calculated. Correlations that make electrons heavier are left out."], "structure": {"cell": {"a": 9.663, "b": 8.873, "c": 9.355}, "sites": [["Sr", "4b", 0.25, 0.0584, 0], ["Sr", "8c", 0.0484, 0.6979, 0.1983], ["Ca", "4b", 0.25, 0.061, 0.4059], ["Rh", "4b", 0.25, 0.1355, 0.6963]], "relaxed_in": "r²SCAN", "starting_structure": "a calculated one from the Alexandria database"}, "values": {"plasma_frequency_eV": 2.37, "rms_fermi_velocity_1e5_m_per_s": 3.88, "resistivity_times_mean_free_path_1e-16_ohm_m2": 35.2, "lowest_plasma_frequency_eV": 2.33, "highest_plasma_frequency_eV": 2.44, "resistivity_times_mean_free_path_along_best_axis_1e-16_ohm_m2": 33.3, "resistivity_times_mean_free_path_along_worst_axis_1e-16_ohm_m2": 37.8}, "ground_state": {"method": "r²SCAN", "program": "dft", "energy_above_hull_meV_per_atom": 31, "magnetic_order": "none"}, "notes_on_the_results": {"notes": ["The plasma frequency is 2.44 eV along b, 2.36 along c and 2.33 along a, with a root mean square of 2.37. On their own k-mesh, these sums have 0.57 states per eV and atom at the Fermi level.", "The resistivity times λ is 33.3 × 10⁻¹⁶ Ω m² along b, 34.9 along c and 37.8 along a, with a harmonic mean of 35.2.", "The remaining notes are on the crystal's structure and ground state.", "The crystal's relaxation began in space group C2 with 10 atoms in the primitive cell, and ended within 0.03 Å of the higher symmetry of space group Ima2."]}, "run_times": {"this_property": ["r²SCAN single point with band energies, 7 runs (10 atoms, 108 k-points): from 22 s (bands at 320 k-points) to 57 s (bands at 143 k-points) on 16 vCPUs, summing to 4.6 min.", "BoltzTraP2, band interpolation and Boltzmann transport, 4 runs (10 atoms, 6 bands): from 2 s (143 irreducible k-points) to 8 s (1,062 irreducible k-points) on 4 vCPUs (AMD EPYC), summing to 17 s.", "Together these used 74 vCPU-minutes."]}}